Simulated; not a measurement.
{"formula": "KCu(CO3)F", "space_group": "Pmc2_1", "property": "shifts of the vibrations at Γ with pressure", "method": {"name": "harmonic modes at Γ, from force constants by displacements in r²SCAN, in cells with 2% less and more volume, with the shape and atoms relaxed, in the same magnetic order", "program": "The DFT code, with our own scripts for the modes and their slopes", "known_error": "We haven't tested a magnet's slopes against measurement, but in 14 insulators without moments, half of 62 measured slopes, all under 10 cm⁻¹ per GPa, were met within 0.4."}, "notes": ["A Grüneisen parameter is −d ln ν/d ln V, and a slope is that times the frequency over the bulk modulus, both at zero pressure and 0 K.", "In our tests, two codes' Grüneisen parameters differed by up to 0.15 for lines above 170 cm⁻¹, and mostly by up to 0.4 for those from 90 to 150, and none under 90 was compared. For a line near 90 cm⁻¹ that pressure softens fast, they were −5.9 and −4.4.", "Polar modes are taken at their transverse frequencies.", "The remaining notes are on the crystal's structure and ground state.", "r²SCAN can choose the wrong magnetic order, or give one to a crystal that really has none."], "caution": "The crystal's structure or ground state is in some doubt; see the notes after the results.", "values": {"highest_mode_slope_cm-1_per_GPa": 5.7, "highest_mode_gruneisen_parameter": 0.21, "least_gruneisen_parameter_of_modes_from_50_cm-1": 0.02, "modes": [{"frequency_cm-1": 70, "symmetry": "A2", "allowed_in": "Raman", "gruneisen_parameter": 0.9, "slope_cm-1_per_GPa": 1.1, "kinetic_energy_and_motion": "Cu 49%, O 26%"}, {"frequency_cm-1": 91, "symmetry": "A1", "allowed_in": "Raman and infrared", "gruneisen_parameter": 1.7, "slope_cm-1_per_GPa": 2.6, "kinetic_energy_and_motion": "Cu 49%, F 30%"}, {"frequency_cm-1": 97, "symmetry": "B2", "allowed_in": "Raman and infrared", "gruneisen_parameter": 0.6, "slope_cm-1_per_GPa": 1.1, "kinetic_energy_and_motion": "Cu 38%, O 25%, F 23%"}, {"frequency_cm-1": 111, "symmetry": "A1", "allowed_in": "Raman and infrared", "gruneisen_parameter": 3.5, "slope_cm-1_per_GPa": 6.8, "kinetic_energy_and_motion": "K 48%, O 39%"}, {"frequency_cm-1": 125, "symmetry": "B2", "allowed_in": "Raman and infrared", "gruneisen_parameter": 1.9, "slope_cm-1_per_GPa": 4.2, "kinetic_energy_and_motion": "K 66%, F 27%"}, {"frequency_cm-1": 129, "symmetry": "A2", "allowed_in": "Raman", "gruneisen_parameter": 0.9, "slope_cm-1_per_GPa": 2.0, "kinetic_energy_and_motion": "K 53%, O 29%"}, {"frequency_cm-1": 131, "symmetry": "A1", "allowed_in": "Raman and infrared", "gruneisen_parameter": 2.7, "slope_cm-1_per_GPa": 6.0, "kinetic_energy_and_motion": "K 77%"}, {"frequency_cm-1": 146, "symmetry": "B1", "allowed_in": "Raman and infrared", "gruneisen_parameter": 1.3, "slope_cm-1_per_GPa": 3.2, "kinetic_energy_and_motion": "O 50%, Cu 27%, K 16%"}, {"frequency_cm-1": 150, "symmetry": "B2", "allowed_in": "Raman and infrared", "gruneisen_parameter": 2.8, "slope_cm-1_per_GPa": 7.2, "kinetic_energy_and_motion": "K 49%, Cu 33%"}, {"frequency_cm-1": 154, "symmetry": "A2", "allowed_in": "Raman", "gruneisen_parameter": 1.9, "slope_cm-1_per_GPa": 4.9, "kinetic_energy_and_motion": "O 72%; shifts CO₃ groups"}, {"frequency_cm-1": 171, "symmetry": "B2", "allowed_in": "Raman and infrared", "gruneisen_parameter": 3.14, "slope_cm-1_per_GPa": 9.2, "kinetic_energy_and_motion": "O 49%, K 36%"}, {"frequency_cm-1": 175, "symmetry": "B1", "allowed_in": "Raman and infrared", "gruneisen_parameter": 2.3, "slope_cm-1_per_GPa": 6.9, "kinetic_energy_and_motion": "K 54%, O 37%"}, {"frequency_cm-1": 176, "symmetry": "A1", "allowed_in": "Raman and infrared", "gruneisen_parameter": 1.74, "slope_cm-1_per_GPa": 5.2, "kinetic_energy_and_motion": "Cu 37%, K 28%, F 17%"}, {"frequency_cm-1": 187, "symmetry": "A1", "allowed_in": "Raman and infrared", "gruneisen_parameter": 1.71, "slope_cm-1_per_GPa": 5.5, "kinetic_energy_and_motion": "F 53%, O 24%"}, {"frequency_cm-1": 188, "symmetry": "B2", "allowed_in": "Raman and infrared", "gruneisen_parameter": 0.45, "slope_cm-1_per_GPa": 1.4, "kinetic_energy_and_motion": "F 67%, Cu 24%"}, {"frequency_cm-1": 227, "symmetry": "A1", "allowed_in": "Raman and infrared", "gruneisen_parameter": 0.24, "slope_cm-1_per_GPa": 0.9, "kinetic_energy_and_motion": "F 79%"}, {"frequency_cm-1": 234, "symmetry": "B1", "allowed_in": "Raman and infrared", "gruneisen_parameter": 0.58, "slope_cm-1_per_GPa": 2.3, "kinetic_energy_and_motion": "O 99%; turns CO₃ groups"}, {"frequency_cm-1": 236, "symmetry": "A2", "allowed_in": "Raman", "gruneisen_parameter": 1.87, "slope_cm-1_per_GPa": 7.6, "kinetic_energy_and_motion": "O 71%, K 22%"}, {"frequency_cm-1": 252, "symmetry": "B2", "allowed_in": "Raman and infrared", "gruneisen_parameter": 0.28, "slope_cm-1_per_GPa": 1.2, "kinetic_energy_and_motion": "F 65%, Cu 16%"}, {"frequency_cm-1": 262, "symmetry": "B1", "allowed_in": "Raman and infrared", "gruneisen_parameter": 1.09, "slope_cm-1_per_GPa": 4.9, "kinetic_energy_and_motion": "O 65%, Cu 19%"}, {"frequency_cm-1": 272, "symmetry": "A2", "allowed_in": "Raman", "gruneisen_parameter": 0.51, "slope_cm-1_per_GPa": 2.4, "kinetic_energy_and_motion": "O 77%, Cu 23%; turns CO₃ groups"}, {"frequency_cm-1": 312, "symmetry": "B2", "allowed_in": "Raman and infrared", "gruneisen_parameter": 0.91, "slope_cm-1_per_GPa": 4.9, "kinetic_energy_and_motion": "O 76%, C 22%; shifts CO₃ groups"}, {"frequency_cm-1": 337, "symmetry": "A1", "allowed_in": "Raman and infrared", "gruneisen_parameter": 0.47, "slope_cm-1_per_GPa": 2.7, "kinetic_energy_and_motion": "O 79%, Cu 15%; turns CO₃ groups"}, {"frequency_cm-1": 374, "symmetry": "A1", "allowed_in": "Raman and infrared", "gruneisen_parameter": 0.45, "slope_cm-1_per_GPa": 2.9, "kinetic_energy_and_motion": "O 56%, Cu 35%; stretches Cu–O"}, {"frequency_cm-1": 417, "symmetry": "B2", "allowed_in": "Raman and infrared", "gruneisen_parameter": 0.33, "slope_cm-1_per_GPa": 2.4, "kinetic_energy_and_motion": "O 54%, Cu 42%; stretches Cu–O"}, {"frequency_cm-1": 422, "symmetry": "B1", "allowed_in": "Raman and infrared", "gruneisen_parameter": 1.75, "slope_cm-1_per_GPa": 12.7, "kinetic_energy_and_motion": "F 84%; stretches Cu–F"}, {"frequency_cm-1": 423, "symmetry": "A2", "allowed_in": "Raman", "gruneisen_parameter": 1.73, "slope_cm-1_per_GPa": 12.6, "kinetic_energy_and_motion": "F 84%; stretches Cu–F"}, {"frequency_cm-1": 724, "symmetry": "A1", "allowed_in": "Raman and infrared", "gruneisen_parameter": 0.24, "slope_cm-1_per_GPa": 3.0, "kinetic_energy_and_motion": "O 93%; bends CO₃ groups"}, {"frequency_cm-1": 733, "symmetry": "B2", "allowed_in": "Raman and infrared", "gruneisen_parameter": 0.21, "slope_cm-1_per_GPa": 2.6, "kinetic_energy_and_motion": "O 91%; bends CO₃ groups"}, {"frequency_cm-1": 751, "symmetry": "B2", "allowed_in": "Raman and infrared", "gruneisen_parameter": 0.27, "slope_cm-1_per_GPa": 3.5, "kinetic_energy_and_motion": "O 94%; bends CO₃ groups"}, {"frequency_cm-1": 757, "symmetry": "A1", "allowed_in": "Raman and infrared", "gruneisen_parameter": 0.21, "slope_cm-1_per_GPa": 2.7, "kinetic_energy_and_motion": "O 91%; bends CO₃ groups"}, {"frequency_cm-1": 822, "symmetry": "A2", "allowed_in": "Raman", "gruneisen_parameter": 0.02, "slope_cm-1_per_GPa": 0.3, "kinetic_energy_and_motion": "C 79%, O 21%; bends CO₃ groups"}, {"frequency_cm-1": 823, "symmetry": "B1", "allowed_in": "Raman and infrared", "gruneisen_parameter": 0.02, "slope_cm-1_per_GPa": 0.3, "kinetic_energy_and_motion": "C 79%, O 21%; bends CO₃ groups"}, {"frequency_cm-1": 1086, "symmetry": "B2", "allowed_in": "Raman and infrared", "gruneisen_parameter": 0.27, "slope_cm-1_per_GPa": 5.1, "kinetic_energy_and_motion": "O 99%; stretches C–O symmetrically"}, {"frequency_cm-1": 1090, "symmetry": "A1", "allowed_in": "Raman and infrared", "gruneisen_parameter": 0.32, "slope_cm-1_per_GPa": 5.9, "kinetic_energy_and_motion": "O 98%; stretches C–O symmetrically"}, {"frequency_cm-1": 1377, "symmetry": "A1", "allowed_in": "Raman and infrared", "gruneisen_parameter": 0.43, "slope_cm-1_per_GPa": 10.2, "kinetic_energy_and_motion": "C 72%, O 28%; stretches C–O antisymmetrically"}, {"frequency_cm-1": 1430, "symmetry": "B2", "allowed_in": "Raman and infrared", "gruneisen_parameter": 0.33, "slope_cm-1_per_GPa": 8.1, "kinetic_energy_and_motion": "C 72%, O 28%; stretches C–O antisymmetrically"}, {"frequency_cm-1": 1511, "symmetry": "A1", "allowed_in": "Raman and infrared", "gruneisen_parameter": 0.14, "slope_cm-1_per_GPa": 3.6, "kinetic_energy_and_motion": "C 72%, O 28%; stretches C–O antisymmetrically"}, {"frequency_cm-1": 1567, "symmetry": "B2", "allowed_in": "Raman and infrared", "gruneisen_parameter": 0.21, "slope_cm-1_per_GPa": 5.7, "kinetic_energy_and_motion": "C 71%, O 29%; stretches C–O antisymmetrically"}], "bulk_modulus_GPa": 58, "percent_change_of_axes_for_1_percent_of_volume": {"a": 0.21, "b": 0.56, "c": 0.23}}, "structure": {"cell": {"a": 3.967, "b": 5.055, "c": 8.967}, "sites": [["K", "2a", 0, 0.2074, 0], ["Cu", "2b", 0.5, 0.2924, 0.3453], ["C", "2b", 0.5, 0.2836, 0.6636], ["O", "2b", 0.5, 0.1477, 0.5417], ["O", "2b", 0.5, 0.1679, 0.7884], ["O", "2b", 0.5, 0.4599, 0.1539], ["F", "2a", 0, 0.3115, 0.3503]], "relaxed_in": "r²SCAN", "starting_structure": "a measured one from the Crystallography Open Database"}, "ground_state": {"method": "r²SCAN", "program": "dft", "energy_above_hull_meV_per_atom": 0, "magnetic_order": "antiferromagnetic"}, "notes_on_the_results": {"notes": ["A separate calculation of its harmonic spectrum, by frozen waves, found no imaginary mode at its own wavevectors.", "The remaining notes are on the crystal's structure and ground state.", "Without a U, the gap in r²SCAN of a compound with moments on an open d shell can be several times too narrow."]}, "run_times": {"this_property": ["r²SCAN relaxation in a fixed cell, 8 runs (28 atoms, 120 k-points, spin-polarised): from 40 s (2 steps) to 74 s (6 steps) on 16 vCPUs (AMD EPYC), summing to 8.1 min.", "r²SCAN finite-difference Γ-point phonons with their ground state, 3 runs (28 atoms, 72 k-points, spin-polarised): 8.6 to 21 min each on 16 vCPUs (Intel Xeon), summing to 45 min.", "Together these used 14 vCPU-hours."]}}